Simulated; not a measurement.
{"material": "amorphous SiO₂/largely crystalline HfO₂ with an oxide layer of 75% Te and 25% Dy", "family": "dipole layers between amorphous silica and largely crystalline hafnia", "design": {"dopant": "Te", "codopant": "Dy", "share": 25}, "added_cations_1e14_per_cm2": {"Dy": 1.81, "Te": 5.44}, "method": "Learned potentials made this structure. NEP89 quenched the two films, and PET-MAD relaxed them, and then, with every mass set to 25 u, melted the middle of the stack at 5000 K, held it at 3200 K for 4.5 ps, cooled it to 1400 K in 9 ps and then to 100 K, and relaxed it. r²SCAN in our DFT code at 500 eV (PAW, Γ point, dipole correction) then relaxed it for up to 12 steps, towards 0.12 eV/Å. Atoms tagged 0 stayed where the potentials put them, and those tagged 2 moved as one body. The undoped stacks' and crystalline oxides' values were calculated beforehand in our DFT code, with the same PAW files. A threshold shift is the vacuum step of a blank, which is the same stack with a layer of HfO₂, less this stack's. The learned potential is poor for open 4f shells, so it melted Y in place of Dy, and only the DFT relaxation tells the two apart. There Dy is trivalent, with its 4f electrons held in the core, so their levels are left out of the gap.", "check_against_measurements": "This method missed its check: for six elements, differences between mean shifts were 0.32 V off, where 0.25 was allowed and predicting no change gives 0.44. That supports a large change's direction, and not its size. The other quantities are unchecked. Measured with Dy alone, in other stacks: about −0.25 V from a 1 nm cap, of which an unknown share reached the interface (Van Elshocht et al., Journal of Vacuum Science and Technology B 27, 209, 2009). No measured shift was compared for Te.", "limits": "There is no silicon channel, gate metal or fixed charge, and the layer was put at the interface by hand. The potentials have no explicit long-range electrostatics. PET-MAD's energies favour large dipoles more than r²SCAN's do, so it probably exaggerates differences between layers. The slab's free faces can set its gap. The melt's height is fixed by an assumed volume for each oxide, which the added thickness mostly repeats.", "note": "This is one small glass. Its step scatters from glass to glass by 0.6 to 1.2 V, depending on the layer, so only the mean of many is a prediction. A state's shares are as our DFT code divides it among the atoms, and another division would give other shares.", "caution": "Some of these results are doubtful; see the notes after them.", "zero_of_the_shifts": "The blank only adds HfO₂ to HfO₂, which should shift nothing, yet its vacuum step lies 0.26 ± 0.05 V from that of the stack with no layer, for an unknown cause. So the zero of these shifts is unsure by about that much, and those from the blank were mostly more negative than the measured ones.", "threshold_shift_of_all_cells_V": {"mean": -0.775, "standard_error": 0.076, "cells": 127, "mean_from_the_stack_with_no_layer": -0.503}, "r2SCAN": {"vacuum_step_hafnia_less_silica_eV": -0.06, "slab_gap_eV": 3.166, "highest_filled_state_shares": {"O": 0.95, "Si": 0.0, "Hf": 0.05, "Dy": 0.0, "Te": 0.0}, "lowest_empty_state_shares": {"O": 0.48, "Si": 0.01, "Hf": 0.04, "Dy": 0.01, "Te": 0.47}, "threshold_shift_V": -1.558, "largest_force_left_eV_per_angstrom": 0.079, "dopants": {"Dy": {"effective_coordination_number": 4.18, "oxygen_bond_angstrom": 2.213, "share_of_its_oxygens_on_Si": 0.6, "share_of_its_oxygens_on_Hf": 0.7}, "Te": {"effective_coordination_number": 3.22, "oxygen_bond_angstrom": 1.928, "share_of_its_oxygens_on_Si": 0.16, "share_of_its_oxygens_on_Hf": 0.79}}, "Si_O_Si_bridges": 43, "oxygens_on_one_Si": 11, "O_O_bonds": 0}, "structure_from_the_learned_potentials": {"cell_angstrom": [10.5, 10.5, 30.0], "elements": "O O O O Si O Si O O O O O Si O O Si Si Si O Si Si O O O Si O Si O O Si O O O Si O O O O O Si Si O O Si O O O O O Si Si O O O O O O Si Si O Si O O O Si Si O O Si O O Si O O Hf Hf O O O O O O O O O Hf Hf O Hf O Hf Hf Hf Hf O O Hf O Hf O O O O O O O O Hf Hf O Hf Hf Hf O O O Hf O O O O O O Hf O Hf O O O O O O Hf Hf O O O Hf O O O O Hf Hf O O O O Dy Te O Te O O O Dy Te O O O O O Te Te O O Te", "tags": "10110000110111101011100100001110110111110001000101110100000011100101001011211212112221121211122221221211121222221122222121121111121221211112221211111111111111111111111", "positions_angstrom": [[2.276, 7.09, 10.54], [8.443, 6.073, 7.91], [4.894, 7.432, 10.552], [5.435, 0.146, 12.134], [9.724, 2.888, 8.391], [2.887, 0.908, 8.095], [4.263, 3.494, 7.063], [10.034, 6.24, 5.9], [0.532, 9.367, 10.274], [2.177, 1.406, 13.245], [4.219, 4.968, 6.396], [0.288, 6.02, 12.09], [3.537, 1.788, 9.312], [5.474, 8.223, 13.08], [2.891, 5.821, 12.756], [7.697, 0.242, 5.921], [2.446, 2.566, 12.142], [8.454, 5.959, 6.276], [7.737, 4.33, 10.05], [4.061, 4.915, 12.103], [5.815, 7.187, 11.876], [3.634, 6.554, 8.258], [2.22, 6.694, 6.094], [6.962, 1.946, 11.055], [1.938, 1.7, 7.009], [7.77, 4.581, 5.686], [6.352, 8.117, 6.18], [4.83, 7.526, 6.036], [9.268, 6.527, 10.301], [6.036, 0.663, 10.732], [7.348, 7.282, 11.541], [3.028, 2.708, 6.307], [8.89, 8.823, 9.081], [8.809, 5.378, 9.32], [8.655, 2.882, 7.204], [9.152, 2.046, 9.701], [0.028, 2.5, 14.527], [5.477, 5.661, 12.571], [2.634, 1.965, 10.641], [8.226, 2.933, 10.791], [7.491, 9.409, 8.564], [9.236, 10.458, 5.477], [0.541, 7.594, 7.994], [0.868, 1.103, 14.207], [6.641, 9.567, 5.448], [3.904, 3.24, 8.656], [10.012, 4.357, 9.026], [6.968, 10.008, 10.023], [6.643, 8.289, 7.763], [3.671, 6.57, 9.872], [8.956, 6.78, 11.888], [5.342, 10.242, 14.788], [7.672, 0.173, 7.555], [1.676, 7.964, 13.134], [0.144, 10.117, 7.762], [0.609, 8.67, 5.593], [5.844, 3.1, 6.892], [0.024, 8.908, 8.842], [0.727, 7.261, 6.394], [7.322, 1.73, 5.368], [1.72, 6.751, 12.035], [1.264, 3.609, 12.259], [3.944, 5.081, 10.496], [1.306, 0.767, 5.837], [0.179, 10.134, 6.132], [5.995, 9.751, 13.393], [0.671, 2.4, 7.81], [0.759, 5.677, 14.747], [3.73, 6.478, 6.66], [7.495, 7.1, 5.634], [4.883, 1.001, 9.694], [7.357, 3.101, 6.275], [5.689, 10.219, 18.901], [10.087, 1.956, 20.901], [7.383, 7.14, 24.203], [0.719, 3.689, 20.512], [0.099, 6.424, 18.363], [8.53, 1.89, 24.631], [6.309, 3.06, 15.002], [8.857, 3.642, 22.818], [5.091, 3.874, 18.785], [2.466, 7.408, 20.053], [3.28, 5.387, 24.629], [0.883, 3.638, 22.626], [0.844, 8.89, 24.584], [0.511, 0.103, 20.224], [0.351, 10.067, 17.032], [8.532, 8.888, 24.632], [8.92, 2.036, 18.937], [6.131, 3.642, 22.619], [6.959, 10.341, 20.49], [6.158, 3.824, 20.445], [3.82, 8.596, 19.345], [7.383, 3.64, 24.205], [3.286, 8.894, 24.628], [6.09, 8.892, 24.573], [4.722, 8.892, 23.098], [0.417, 8.32, 15.591], [9.974, 8.891, 23.109], [3.285, 1.891, 24.627], [8.8, 0.116, 19.644], [3.602, 3.64, 22.81], [7.52, 8.497, 20.495], [7.286, 2.121, 20.083], [2.03, 4.403, 19.064], [3.606, 7.141, 22.818], [9.982, 3.733, 18.922], [4.722, 1.892, 23.098], [7.386, 0.139, 24.205], [0.841, 1.892, 24.586], [9.974, 1.892, 23.11], [2.136, 3.639, 24.208], [0.559, 7.271, 20.187], [2.777, 10.386, 19.792], [8.855, 7.144, 22.813], [6.086, 5.391, 24.575], [2.136, 7.14, 24.209], [6.132, 7.139, 22.617], [0.885, 7.143, 22.624], [7.381, 5.325, 20.139], [3.606, 0.143, 22.811], [4.951, 5.392, 21.084], [3.782, 3.618, 16.349], [2.14, 0.14, 24.21], [2.074, 2.114, 20.582], [6.285, 6.93, 20.521], [0.287, 1.104, 18.352], [3.941, 9.165, 17.248], [4.806, 1.888, 20.898], [0.838, 5.395, 24.577], [8.215, 2.276, 17.043], [8.528, 5.393, 24.628], [4.719, 5.39, 23.1], [4.396, 5.333, 17.62], [6.09, 1.893, 24.572], [4.94, 8.783, 20.962], [10.447, 5.48, 21.004], [10.229, 4.35, 13.341], [10.3, 8.915, 21.055], [8.858, 0.14, 22.819], [0.884, 0.14, 22.629], [6.133, 0.14, 22.618], [9.058, 8.908, 14.533], [9.97, 5.394, 23.104], [8.584, 5.607, 12.95], [0.712, 9.065, 18.733], [1.422, 0.497, 15.601], [2.501, 6.024, 17.041], [9.445, 10.097, 11.492], [3.542, 1.66, 19.513], [5.128, 1.25, 16.909], [4.554, 2.273, 15.353], [5.054, 6.997, 18.828], [9.102, 10.138, 16.144], [9.022, 3.091, 12.161], [6.988, 5.63, 14.658], [1.846, 7.205, 14.965], [8.683, 4.14, 14.998], [7.878, 7.52, 15.034], [5.574, 5.786, 16.21], [7.617, 9.941, 13.373], [10.33, 0.1, 13.43], [5.64, 9.866, 16.894], [8.288, 2.301, 15.186], [9.466, 8.201, 12.532], [3.888, 3.36, 12.522], [0.921, 4.941, 17.588]]}, "structure_after_r2SCAN": {"cell_angstrom": [10.5, 10.5, 30.0], "elements": "O O O O Si O Si O O O O O Si O O Si Si Si O Si Si O O O Si O Si O O Si O O O Si O O O O O Si Si O O Si O O O O O Si Si O O O O O O Si Si O Si O O O Si Si O O Si O O Si O O Hf Hf O O O O O O O O O Hf Hf O Hf O Hf Hf Hf Hf O O Hf O Hf O O O O O O O O Hf Hf O Hf Hf Hf O O O Hf O O O O O O Hf O Hf O O O O O O Hf Hf O O O Hf O O O O Hf Hf O O O O Dy Te O Te O O O Dy Te O O O O O Te Te O O Te", "tags": "10110000110111101011100100001110110111110001000101110100000011100101001011211212112221121211122221221211121222221122222121121111121221211112221211111111111111111111111", "positions_angstrom": [[2.267, 7.095, 10.494], [8.443, 6.073, 7.91], [4.899, 7.422, 10.515], [5.416, 0.122, 12.084], [9.724, 2.888, 8.391], [2.887, 0.908, 8.095], [4.263, 3.494, 7.063], [10.034, 6.24, 5.9], [0.526, 9.365, 10.269], [2.17, 1.398, 13.176], [4.219, 4.968, 6.396], [0.279, 6.012, 12.004], [3.55, 1.783, 9.298], [5.471, 8.184, 13.032], [2.878, 5.817, 12.698], [7.697, 0.242, 5.921], [2.435, 2.568, 12.093], [8.454, 5.959, 6.276], [7.725, 4.322, 10.022], [4.049, 4.91, 12.061], [5.821, 7.16, 11.831], [3.634, 6.554, 8.258], [2.22, 6.694, 6.094], [6.944, 1.948, 11.03], [1.938, 1.7, 7.009], [7.77, 4.581, 5.686], [6.352, 8.117, 6.18], [4.83, 7.526, 6.036], [9.264, 6.541, 10.25], [6.031, 0.66, 10.706], [7.35, 7.266, 11.486], [3.028, 2.708, 6.307], [8.891, 8.826, 9.066], [8.801, 5.369, 9.31], [8.655, 2.882, 7.204], [9.141, 2.041, 9.683], [0.01, 2.47, 14.456], [5.476, 5.636, 12.512], [2.635, 1.945, 10.607], [8.212, 2.927, 10.772], [7.491, 9.409, 8.564], [9.236, 10.458, 5.477], [0.541, 7.594, 7.994], [0.86, 1.078, 14.118], [6.641, 9.567, 5.448], [3.904, 3.24, 8.656], [10.012, 4.357, 9.026], [6.976, 10.006, 10.015], [6.643, 8.289, 7.763], [3.665, 6.57, 9.86], [8.962, 6.767, 11.837], [5.328, 10.216, 14.698], [7.672, 0.173, 7.555], [1.659, 7.961, 13.074], [0.144, 10.117, 7.762], [0.609, 8.67, 5.593], [5.844, 3.1, 6.892], [0.024, 8.908, 8.842], [0.727, 7.261, 6.394], [7.322, 1.73, 5.368], [1.704, 6.764, 11.987], [1.247, 3.602, 12.185], [3.933, 5.075, 10.456], [1.306, 0.767, 5.837], [0.179, 10.134, 6.132], [5.99, 9.713, 13.324], [0.671, 2.4, 7.81], [0.768, 5.682, 14.63], [3.73, 6.478, 6.66], [7.495, 7.1, 5.634], [4.903, 0.999, 9.644], [7.357, 3.101, 6.275], [5.625, 10.26, 18.74], [10.085, 1.924, 20.653], [7.327, 7.094, 23.946], [0.736, 3.651, 20.269], [0.003, 6.385, 18.136], [8.475, 1.844, 24.373], [6.308, 3.11, 14.874], [8.801, 3.595, 22.56], [5.018, 3.821, 18.542], [2.399, 7.255, 19.831], [3.225, 5.34, 24.371], [0.828, 3.591, 22.368], [0.788, 8.843, 24.326], [0.528, 0.058, 20.044], [0.352, 10.021, 16.888], [8.476, 8.842, 24.374], [8.922, 1.987, 18.746], [6.076, 3.596, 22.361], [6.952, 10.342, 20.285], [6.105, 3.804, 20.194], [3.672, 8.518, 19.121], [7.328, 3.594, 23.947], [3.231, 8.847, 24.37], [6.035, 8.845, 24.315], [4.667, 8.846, 22.84], [0.421, 8.258, 15.503], [9.919, 8.844, 22.851], [3.23, 1.844, 24.37], [8.773, 0.073, 19.403], [3.547, 3.594, 22.553], [7.424, 8.484, 20.266], [7.289, 2.121, 19.865], [2.005, 4.375, 18.765], [3.551, 7.095, 22.56], [9.99, 3.699, 18.671], [4.666, 1.846, 22.84], [7.33, 0.093, 23.947], [0.786, 1.846, 24.328], [9.918, 1.845, 22.852], [2.08, 3.593, 23.95], [0.494, 7.215, 19.971], [2.744, 10.356, 19.617], [8.8, 7.097, 22.555], [6.03, 5.345, 24.318], [2.08, 7.094, 23.951], [6.077, 7.093, 22.359], [0.829, 7.097, 22.367], [7.297, 5.314, 19.853], [3.55, 0.097, 22.554], [4.879, 5.349, 20.817], [3.71, 3.571, 16.128], [2.085, 0.094, 23.952], [2.105, 2.112, 20.35], [6.19, 6.909, 20.264], [0.3, 1.059, 18.182], [3.885, 9.221, 17.064], [4.782, 1.853, 20.64], [0.783, 5.348, 24.319], [8.245, 2.232, 16.848], [8.473, 5.347, 24.37], [4.664, 5.344, 22.842], [4.264, 5.29, 17.434], [6.034, 1.847, 24.314], [4.806, 8.685, 20.706], [10.403, 5.413, 20.749], [10.241, 4.37, 13.291], [10.244, 8.875, 20.805], [8.803, 0.094, 22.561], [0.829, 0.093, 22.371], [6.078, 0.093, 22.361], [9.05, 8.834, 14.47], [9.914, 5.347, 22.846], [8.581, 5.591, 12.881], [0.777, 9.005, 18.553], [1.434, 0.456, 15.489], [2.373, 6.04, 16.819], [9.397, 10.08, 11.449], [3.53, 1.599, 19.264], [5.205, 1.28, 16.735], [4.581, 2.26, 15.187], [4.95, 6.974, 18.565], [9.095, 10.104, 16.023], [9.008, 3.082, 12.134], [6.954, 5.576, 14.592], [1.885, 7.181, 14.91], [8.702, 4.133, 14.914], [7.881, 7.454, 14.985], [5.409, 5.776, 16.008], [7.61, 9.878, 13.296], [10.316, 0.096, 13.334], [5.612, 9.869, 16.781], [8.293, 2.299, 15.01], [9.468, 8.182, 12.474], [3.876, 3.355, 12.472], [0.784, 4.891, 17.37]]}, "notes_on_the_results": {"known_limit": "Where our DFT code holds a lanthanide's 4f shell in the core, it uses pslibrary's PAW files with an added f projector. That projector was set by agreement with VASP, so a repeat in VASP isn't wholly independent. "}, "run_times": ["melt and quench of 2 cells with the learned potential PET-MAD, 64 runs (167 atoms): 2,079 to 9,464 s each on 4 vCPUs (AMD EPYC, Intel Xeon).", "r²SCAN relaxation in our DFT code, 127 runs (167 atoms): 166 to 764 s each on 16 vCPUs (AMD EPYC, Intel Xeon).", "HSE06 single point in our DFT code, 4 runs (167 atoms): 463 to 773 s each on 16 vCPUs (AMD EPYC)."]}